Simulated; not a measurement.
{"material": "amorphous SiO₂/largely crystalline HfO₂ with an oxide layer of 75% Ra and 25% Dy", "family": "dipole layers between amorphous silica and largely crystalline hafnia", "design": {"dopant": "Ra", "codopant": "Dy", "share": 25}, "added_cations_1e14_per_cm2": {"Dy": 1.81, "Ra": 5.44}, "method": "Learned potentials made this structure. NEP89 quenched the two films, and PET-MAD relaxed them, and then, with every mass set to 25 u, melted the middle of the stack at 5000 K, held it at 3200 K for 4.5 ps, cooled it to 1400 K in 9 ps and then to 100 K, and relaxed it. r²SCAN in our DFT code at 500 eV (PAW, Γ point, dipole correction) then relaxed it for up to 12 steps, towards 0.12 eV/Å. Atoms tagged 0 stayed where the potentials put them, and those tagged 2 moved as one body. The undoped stacks' and crystalline oxides' values were calculated beforehand in our DFT code, with the same PAW files. A threshold shift is the vacuum step of a blank, which is the same stack with a layer of HfO₂, less this stack's. The learned potential is poor for open 4f shells, so it melted Y in place of Dy, and only the DFT relaxation tells the two apart. There Dy is trivalent, with its 4f electrons held in the core, so their levels are left out of the gap.", "check_against_measurements": "This method missed its check: for six elements, differences between mean shifts were 0.32 V off, where 0.25 was allowed and predicting no change gives 0.44. That supports a large change's direction, and not its size. The other quantities are unchecked. Measured with Dy alone, in other stacks: about −0.25 V from a 1 nm cap, of which an unknown share reached the interface (Van Elshocht et al., Journal of Vacuum Science and Technology B 27, 209, 2009). No measured shift was compared for Ra.", "limits": "There is no silicon channel, gate metal or fixed charge, and the layer was put at the interface by hand. The potentials have no explicit long-range electrostatics. PET-MAD's energies favour large dipoles more than r²SCAN's do, so it probably exaggerates differences between layers. The slab's free faces can set its gap. The melt's height is fixed by an assumed volume for each oxide, which the added thickness mostly repeats.", "note": "This is one small glass. Its step scatters from glass to glass by 0.6 to 1.2 V, depending on the layer, so only the mean of many is a prediction. A state's shares are as our DFT code divides it among the atoms, and another division would give other shares.", "caution": "Some of these results are doubtful; see the notes after them.", "zero_of_the_shifts": "The blank only adds HfO₂ to HfO₂, which should shift nothing, yet its vacuum step lies 0.26 ± 0.05 V from that of the stack with no layer, for an unknown cause. So the zero of these shifts is unsure by about that much, and those from the blank were mostly more negative than the measured ones.", "threshold_shift_of_all_cells_V": {"mean": -1.025, "standard_error": 0.08, "cells": 124, "mean_from_the_stack_with_no_layer": -0.768}, "r2SCAN": {"vacuum_step_hafnia_less_silica_eV": -1.695, "slab_gap_eV": 3.289, "highest_filled_state_shares": {"O": 0.94, "Si": 0.0, "Hf": 0.03, "Ra": 0.03, "Dy": 0.0}, "lowest_empty_state_shares": {"O": 0.46, "Si": 0.0, "Hf": 0.53, "Ra": 0.0, "Dy": 0.0}, "threshold_shift_V": 0.313, "largest_force_left_eV_per_angstrom": 0.41, "dopants": {"Dy": {"effective_coordination_number": 4.2, "oxygen_bond_angstrom": 2.153, "share_of_its_oxygens_on_Si": 1.0, "share_of_its_oxygens_on_Hf": 0.22}, "Ra": {"effective_coordination_number": 6.33, "oxygen_bond_angstrom": 2.835, "share_of_its_oxygens_on_Si": 0.37, "share_of_its_oxygens_on_Hf": 0.77}}, "Si_O_Si_bridges": 41, "oxygens_on_one_Si": 14, "O_O_bonds": 0}, "structure_from_the_learned_potentials": {"cell_angstrom": [10.5, 10.5, 30.0], "elements": "O O O O O O O O Si O Si O O O Si O Si O O Si O Si O O Si Si Si O O O Si O O O Si O Si O O O Si O O O O O O O O Si Si Si Si O Si O O O O Si O O Si O Si O Si O O O Si Si Hf O O Hf Hf O O O O Hf O O O O O Hf O Hf O O O O Hf O O Hf O Hf O Hf O O O O O O Hf O O O O Hf Hf Hf O Hf O O Hf O O O Hf O Hf O O O Hf Hf O O Hf O Hf O O O Hf O Hf O O O Ra O O O O Dy Ra Ra Ra O Ra Ra O Dy O", "tags": "00101010110110110010100000011110010101010110100010100010111100111010101121212222121221211112112121121212221122221211212211212212212211211112121111111111111111111", "positions_angstrom": [[5.346, 7.885, 5.642], [6.791, 5.822, 6.042], [5.998, 0.28, 10.325], [0.037, 2.566, 6.858], [6.924, 6.763, 12.189], [3.437, 4.273, 8.277], [9.176, 5.624, 12.117], [1.665, 0.792, 5.889], [5.258, 8.806, 14.121], [6.743, 2.469, 9.96], [1.586, 2.216, 6.652], [7.422, 5.024, 10.22], [2.278, 3.254, 13.009], [2.336, 8.826, 7.388], [7.338, 0.967, 9.608], [1.914, 3.403, 10.268], [7.77, 0.373, 6.49], [4.191, 5.452, 6.018], [7.19, 4.16, 12.815], [1.474, 7.513, 7.864], [6.786, 0.863, 16.547], [8.383, 5.905, 6.312], [7.542, 0.557, 8.086], [5.347, 9.317, 7.838], [9.937, 8.491, 6.102], [5.214, 8.133, 8.953], [2.143, 9.734, 6.027], [0.025, 3.437, 11.911], [4.005, 8.179, 9.975], [1.639, 9.087, 12.423], [1.042, 0.002, 12.797], [5.153, 6.782, 8.037], [8.458, 3.424, 8.177], [6.918, 3.016, 15.188], [2.932, 2.97, 9.092], [4.258, 10.045, 14.385], [5.375, 6.476, 6.44], [7.778, 9.313, 12.121], [8.534, 5.994, 7.937], [4.617, 7.428, 14.715], [9.028, 3.075, 6.679], [7.842, 1.505, 13.078], [9.999, 4.906, 9.766], [8.937, 9.77, 6.191], [1.201, 5.671, 12.06], [9.098, 7.178, 5.565], [3.725, 9.862, 5.586], [1.899, 6.135, 7.085], [9.929, 0.054, 12.83], [8.52, 4.809, 9.047], [6.6, 8.3, 11.585], [2.922, 4.879, 6.846], [5.168, 9.394, 6.209], [10.449, 7.977, 7.556], [8.493, 0.282, 12.156], [0.84, 8.941, 5.323], [6.541, 8.141, 9.982], [1.591, 1.131, 11.665], [5.29, 8.665, 12.471], [1.502, 2.739, 11.667], [6.382, 10.398, 5.776], [2.355, 1.893, 8.038], [5.938, 2.164, 16.256], [5.108, 2.03, 12.199], [7.825, 2.983, 13.784], [8.192, 1.866, 5.982], [5.405, 1.801, 10.664], [2.261, 3.598, 6.054], [1.47, 7.221, 9.44], [8.988, 4.465, 5.827], [10.452, 5.013, 11.29], [7.595, 5.353, 11.78], [3.795, 2.472, 24.252], [2.298, 1.656, 17.854], [2.506, 4.225, 24.622], [7.303, 9.348, 16.724], [1.129, 4.224, 23.152], [0.007, 9.474, 22.856], [7.787, 5.967, 22.662], [7.781, 9.469, 22.661], [5.834, 0.664, 20.988], [3.791, 9.472, 24.253], [1.196, 7.49, 21.097], [5.26, 5.973, 22.854], [4.945, 7.722, 24.673], [4.288, 4.855, 16.468], [2.533, 9.472, 22.67], [5.792, 2.38, 19.823], [9.33, 3.463, 14.269], [0.893, 5.446, 17.067], [1.264, 4.253, 20.952], [7.751, 7.721, 24.614], [10.426, 2.212, 19.29], [5.943, 4.023, 20.819], [1.128, 7.725, 23.154], [2.415, 7.031, 16.946], [2.5, 0.722, 24.624], [3.649, 0.268, 21.159], [9.061, 0.338, 20.673], [3.797, 5.972, 24.25], [9.108, 4.43, 20.661], [6.38, 4.224, 23.147], [3.591, 9.411, 19.802], [10.192, 7.725, 24.677], [4.947, 4.223, 24.675], [2.503, 7.725, 24.626], [1.62, 3.651, 15.704], [0.55, 5.97, 15.007], [9.04, 9.472, 24.245], [2.537, 5.976, 22.669], [0.009, 2.474, 22.856], [5.256, 9.474, 22.857], [4.448, 2.088, 15.548], [9.042, 2.473, 24.246], [9.025, 2.407, 20.696], [0.709, 4.313, 14.018], [4.943, 0.723, 24.677], [3.229, 3.208, 16.885], [7.75, 0.725, 24.61], [10.19, 0.723, 24.674], [4.336, 6.805, 16.609], [1.668, 0.781, 20.943], [7.753, 4.226, 24.623], [9.053, 7.672, 20.347], [6.373, 0.724, 23.145], [7.784, 2.481, 22.662], [7.897, 9.225, 20.608], [0.012, 5.975, 22.861], [10.194, 4.222, 24.676], [2.167, 4.228, 18.335], [1.126, 0.724, 23.152], [9.041, 5.971, 24.248], [7.704, 2.398, 19.253], [1.6, 0.63, 14.184], [6.376, 7.724, 23.144], [6.207, 8.025, 20.907], [5.262, 8.57, 19.085], [5.406, 2.772, 17.729], [9.591, 4.696, 16.979], [2.535, 2.47, 22.67], [10.352, 6.024, 20.621], [5.257, 2.474, 22.857], [1.786, 2.589, 19.701], [3.775, 2.035, 20.103], [9.208, 9.684, 16.778], [5.016, 6.69, 18.583], [9.496, 1.913, 16.777], [4.118, 2.189, 9.808], [6.745, 9.019, 14.748], [4.843, 8.902, 17.153], [8.624, 0.722, 10.591], [2.458, 7.529, 11.199], [3.624, 5.581, 20.422], [2.441, 9.709, 16.196], [0.584, 9.261, 19.338], [7.008, 9.564, 18.817], [8.44, 6.702, 14.817], [7.554, 5.384, 18.637], [7.24, 7.343, 16.933], [3.671, 1.478, 13.592], [0.324, 6.358, 18.747]]}, "structure_after_r2SCAN": {"cell_angstrom": [10.5, 10.5, 30.0], "elements": "O O O O O O O O Si O Si O O O Si O Si O O Si O Si O O Si Si Si O O O Si O O O Si O Si O O O Si O O O O O O O O Si Si Si Si O Si O O O O Si O O Si O Si O Si O O O Si Si Hf O O Hf Hf O O O O Hf O O O O O Hf O Hf O O O O Hf O O Hf O Hf O Hf O O O O O O Hf O O O O Hf Hf Hf O Hf O O Hf O O O Hf O Hf O O O Hf Hf O O Hf O Hf O O O Hf O Hf O O O Ra O O O O Dy Ra Ra Ra O Ra Ra O Dy O", "tags": "00101010110110110010100000011110010101010110100010100010111100111010101121212222121221211112112121121212221122221211212211212212212211211112121111111111111111111", "positions_angstrom": [[5.346, 7.885, 5.642], [6.791, 5.822, 6.042], [5.95, 0.231, 10.296], [0.037, 2.566, 6.858], [6.94, 6.665, 12.213], [3.437, 4.273, 8.277], [9.206, 5.61, 12.161], [1.665, 0.792, 5.889], [5.099, 8.729, 13.954], [6.745, 2.415, 10.03], [1.586, 2.216, 6.652], [7.458, 4.964, 10.268], [2.202, 3.153, 12.926], [2.336, 8.826, 7.388], [7.306, 0.922, 9.617], [1.85, 3.316, 10.229], [7.77, 0.373, 6.49], [4.191, 5.452, 6.018], [7.266, 4.039, 12.869], [1.474, 7.513, 7.864], [6.863, 0.564, 16.612], [8.383, 5.905, 6.312], [7.542, 0.557, 8.086], [5.347, 9.317, 7.838], [9.937, 8.491, 6.102], [5.214, 8.133, 8.953], [2.143, 9.734, 6.027], [-0.028, 3.451, 11.895], [3.96, 8.278, 9.893], [1.435, 8.969, 12.439], [0.936, -0.058, 12.784], [5.153, 6.782, 8.037], [8.458, 3.424, 8.177], [6.959, 2.75, 15.226], [2.932, 2.97, 9.092], [4.09, 9.971, 14.085], [5.375, 6.476, 6.44], [7.712, 9.191, 12.084], [8.534, 5.994, 7.937], [4.378, 7.456, 14.653], [9.028, 3.075, 6.679], [7.73, 1.378, 13.021], [9.998, 4.919, 9.764], [8.937, 9.77, 6.191], [1.25, 5.709, 11.931], [9.098, 7.178, 5.565], [3.725, 9.862, 5.586], [1.899, 6.135, 7.085], [9.802, -0.117, 12.877], [8.52, 4.809, 9.047], [6.561, 8.143, 11.556], [2.922, 4.879, 6.846], [5.168, 9.394, 6.209], [10.449, 7.977, 7.556], [8.4, 0.178, 12.13], [0.84, 8.941, 5.323], [6.529, 8.038, 9.957], [1.346, 1.05, 11.603], [5.183, 8.453, 12.332], [1.389, 2.663, 11.615], [6.382, 10.398, 5.776], [2.355, 1.893, 8.038], [6.022, 1.86, 16.277], [5.005, 1.929, 12.211], [7.832, 2.814, 13.816], [8.192, 1.866, 5.982], [5.373, 1.75, 10.687], [2.261, 3.598, 6.054], [1.463, 7.235, 9.436], [8.988, 4.465, 5.827], [10.47, 5.027, 11.288], [7.634, 5.251, 11.85], [3.799, 2.222, 24.204], [2.293, 1.475, 17.785], [2.51, 3.975, 24.574], [7.112, 8.967, 16.551], [1.133, 3.974, 23.104], [0.011, 9.224, 22.808], [7.791, 5.717, 22.613], [7.785, 9.219, 22.613], [5.855, 0.414, 20.921], [3.795, 9.222, 24.205], [1.23, 7.221, 21.057], [5.264, 5.723, 22.806], [4.95, 7.472, 24.625], [4.436, 4.611, 16.267], [2.537, 9.222, 22.621], [5.826, 2.169, 19.794], [9.366, 3.105, 14.286], [1.107, 5.263, 17.071], [1.278, 4.013, 20.891], [7.755, 7.47, 24.566], [10.478, 1.889, 19.272], [5.969, 3.775, 20.819], [1.132, 7.475, 23.106], [2.658, 6.774, 16.942], [2.504, 0.472, 24.576], [3.671, 0.013, 21.099], [9.026, 0.079, 20.635], [3.801, 5.722, 24.202], [9.11, 4.196, 20.517], [6.384, 3.973, 23.099], [3.592, 9.154, 19.77], [10.196, 7.474, 24.629], [4.951, 3.972, 24.626], [2.507, 7.475, 24.577], [1.884, 3.427, 15.589], [0.578, 5.771, 15.023], [9.044, 9.222, 24.197], [2.541, 5.726, 22.62], [0.013, 2.224, 22.808], [5.26, 9.224, 22.809], [4.528, 1.742, 15.607], [9.046, 2.223, 24.198], [9.054, 2.174, 20.604], [0.671, 4.061, 14.15], [4.947, 0.473, 24.628], [3.383, 3.017, 16.873], [7.754, 0.475, 24.562], [10.194, 0.473, 24.626], [4.675, 6.544, 16.454], [1.713, 0.545, 20.912], [7.757, 3.975, 24.575], [9.102, 7.404, 20.348], [6.377, 0.474, 23.096], [7.788, 2.231, 22.614], [7.942, 8.925, 20.557], [0.016, 5.725, 22.813], [10.198, 3.971, 24.628], [2.377, 4.045, 18.331], [1.13, 0.474, 23.104], [9.045, 5.721, 24.2], [7.723, 2.149, 19.196], [1.501, 0.55, 14.164], [6.38, 7.474, 23.096], [6.199, 7.811, 20.917], [5.292, 8.283, 19.072], [5.494, 2.572, 17.708], [10.02, 4.09, 16.976], [2.539, 2.22, 22.622], [10.376, 5.762, 20.535], [5.261, 2.224, 22.808], [1.831, 2.357, 19.614], [3.808, 1.783, 20.037], [9.061, 9.136, 16.414], [5.174, 6.436, 18.514], [9.683, 1.527, 16.733], [4.142, 2.221, 9.792], [6.569, 9.029, 14.561], [4.953, 8.758, 17.157], [8.593, 0.607, 10.574], [2.49, 7.537, 11.187], [3.712, 5.389, 20.4], [2.59, 9.396, 16.13], [0.682, 9.024, 19.354], [7.143, 9.003, 18.697], [9.233, 7.708, 14.084], [7.79, 5.082, 18.143], [6.815, 6.922, 16.32], [3.58, 1.501, 13.679], [0.27, 6.158, 18.629]]}, "notes_on_the_results": {"known_limit": "Where our DFT code holds a lanthanide's 4f shell in the core, it uses pslibrary's PAW files with an added f projector. That projector was set by agreement with VASP, so a repeat in VASP isn't wholly independent. "}, "run_times": ["melt and quench of 2 cells with the learned potential PET-MAD, 64 runs (161 atoms): 2,037 to 5,938 s each on 4 vCPUs (AMD EPYC, Intel Xeon).", "r²SCAN relaxation in our DFT code, 127 runs (161 atoms): 320 to 2,757 s each on 16 vCPUs (AMD EPYC, Intel Xeon).", "HSE06 single point in our DFT code, 4 runs (161 atoms): 553 to 1,303 s each on 16 vCPUs (AMD EPYC, Intel Xeon)."]}